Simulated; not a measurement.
{"formula": "AlNbO4", "space_group": "C2/m", "property": "vacancy", "of": {"defect": "O vacancy", "site": ["O", "4i", 0.3576, 0, 0.2965], "charge": 0}, "method": {"name": "r²SCAN supercell, relaxed in a fixed cell", "program": "dft", "known_error": "In 25 pure metals the vacancy's energy was 0.3 eV from the measured one on average and up to 1.1 eV off, and O's in twelve oxides 0.8 eV and up to 1.9; no alloy or metallic compound was checked, and of magnetic compounds only two oxides, whose O vacancies were 0.3 and 0.9 eV too high."}, "notes": ["It is in a supercell of 108 atoms that repeats every 11.3 Å.", "In the compound the chemical potential of O is at most its element's, and wherever it is lower, the vacancy costs less by as much.", "Only the neutral defect was calculated, though in a crystal with a gap a charged one may cost less.", "An element's sites are numbered in the order in which the structure lists them.", "The remaining notes are on the crystal's structure and ground state.", "In a wide-gap oxide of Ti, V, Nb, Ta, Mo or W, the gap in r²SCAN is typically 0 to 15% below the measured edge of absorption, by our tests."], "values": {"formation_energy_with_its_atom_put_in_its_element_eV": 6.01, "the_same_with_no_atom_moved_eV": 6.17, "element_as": "O₂ molecules", "change_of_net_moment_muB": 0.0}, "structure": {"cell": {"a": 12.135, "b": 3.766, "c": 6.482, "beta": 107.76}, "sites": [["Al", "4i", 0.2021, 0, 0.3235], ["Nb", "4i", 0.1047, 0, 0.7369], ["O", "4i", 0.0572, 0, 0.3624], ["O", "4i", 0.1409, 0, 0.0265], ["O", "4i", 0.2631, 0, 0.6417], ["O", "4i", 0.3576, 0, 0.2965]], "relaxed_in": "r²SCAN", "starting_structure": "a calculated one from the Materials Project"}, "ground_state": {"method": "r²SCAN", "program": "dft", "energy_above_hull_meV_per_atom": 0, "magnetic_order": "none"}, "notes_on_the_results": {"notes": ["Of the sites that DFT relaxed, the cheapest is O4.", "Relaxing moves the nearest atoms: 1 Al by 0.04 Å outwards; 2 Nb by 0.06 Å inwards on average.", "The crystal's gap in r²SCAN is 4.04 eV, and the vacancy leaves 2.0 electrons in it, about 2.6 eV above the valence band.", "A learned potential (PET-OMat) gave DFT its first guesses, and found no other low minimum by pushing the atoms around this vacancy. Also relaxed: O1, 0.48 eV higher (its largest move is O's 0.14 Å and its highest filled level lies about 2.8 eV above the valence band); O2, 0.65 eV higher (its largest move is O's 0.12 Å and its highest filled level lies about 3.3 eV above the valence band); O3, 0.79 eV higher (its largest move is O's 0.08 Å and its highest filled level lies about 3.1 eV above the valence band)."]}, "run_times": {"this_property": ["The learned potential PET-OMat, relaxations of a supercell with a vacancy (107 atoms, 4 defect positions): 98 s on 16 vCPUs (Intel Xeon).", "r²SCAN relaxation in a fixed cell, 6 runs (6 k-points): from 1.9 min (107 atoms, 5 steps) to 36 min (107 atoms, spin-polarised, 14 steps) on 16 vCPUs, summing to 60 min.", "r²SCAN single point, 13 runs (107 atoms): from 27 s (6 k-points) to 4.2 min (6 k-points, spin-polarised) on 16 vCPUs, summing to 24 min.", "r²SCAN single point, 2 runs (12 atoms): 4 s (144 k-points) and 5 s (54 k-points) on 4 vCPUs (AMD EPYC).", "Together these used 23 vCPU-hours.", "Its runs, timed or not, include those on the perfect crystal, but not any shared ones behind its element's energy."]}}